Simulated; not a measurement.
{"formula": "LiSrY2(BO3)3", "space_group": "P321", "property": "electric field gradients and quadrupole couplings", "method": {"name": "r²SCAN", "program": "dft", "known_error": "In our tests on 74 crystals, 83 quadrupole couplings of various elements lay typically 10% from the measured ones, and within 25% four times in five, though small ones can be far off."}, "notes": ["The gradients are for atoms at rest. Vzz is the tensor's principal value of largest size. A coupling is the size of eQVzz/h, for the isotope's tabulated quadrupole moment Q (Stone, IAEA, INDC(NDS)-0833, 2021). A site's number counts its element's sites in the structure's order.", "The remaining notes are on the crystal's structure and ground state.", "The gap in r²SCAN is typically 20 to 30% too narrow, by our tests."], "caution": "Some of these results are doubtful; see the notes after them.", "values": {"sites": {"Li": {"Vzz_1e21_V_per_m2": -0.164, "asymmetry": 0.3, "isotope": "7Li", "quadrupole_coupling_size_MHz": 0.159, "highest_NQR_line_MHz": 0.081}, "Sr": {"Vzz_1e21_V_per_m2": 5.82, "asymmetry": 0.06, "isotope": "87Sr", "quadrupole_coupling_size_MHz": 42.9, "highest_NQR_line_MHz": 7.15}, "Y": {"Vzz_1e21_V_per_m2": -9.25, "asymmetry": 0.96}, "B1": {"Vzz_1e21_V_per_m2": 2.73, "asymmetry": 0.0, "Vzz_axis": "along c", "isotope": "11B", "quadrupole_coupling_size_MHz": 2.67, "highest_NQR_line_MHz": 1.34}, "B2": {"Vzz_1e21_V_per_m2": 2.65, "asymmetry": 0.0, "Vzz_axis": "along c", "isotope": "11B", "quadrupole_coupling_size_MHz": 2.6, "highest_NQR_line_MHz": 1.3}, "B3": {"Vzz_1e21_V_per_m2": 2.65, "asymmetry": 0.13, "Vzz_axis": "at 89° to its shortest bond (to O)", "isotope": "11B", "quadrupole_coupling_size_MHz": 2.6, "highest_NQR_line_MHz": 1.31}, "O1": {"Vzz_1e21_V_per_m2": -5.68, "asymmetry": 0.63, "isotope": "17O", "quadrupole_coupling_size_MHz": 3.52, "highest_NQR_line_MHz": 0.989}, "O2": {"Vzz_1e21_V_per_m2": 5.03, "asymmetry": 0.94, "isotope": "17O", "quadrupole_coupling_size_MHz": 3.11, "highest_NQR_line_MHz": 0.832}, "O3": {"Vzz_1e21_V_per_m2": 5.1, "asymmetry": 0.88, "isotope": "17O", "quadrupole_coupling_size_MHz": 3.16, "highest_NQR_line_MHz": 0.852}, "O4": {"Vzz_1e21_V_per_m2": 4.19, "asymmetry": 0.42, "isotope": "17O", "quadrupole_coupling_size_MHz": 2.6, "highest_NQR_line_MHz": 0.754}, "O5": {"Vzz_1e21_V_per_m2": -5.65, "asymmetry": 0.71, "isotope": "17O", "quadrupole_coupling_size_MHz": 3.5, "highest_NQR_line_MHz": 0.971}}}, "structure": {"cell": {"a": 10.323, "c": 6.387}, "sites": [["Li", "3e", 0.4937, 0, 0], ["Sr", "3f", 0.4922, 0, 0.5], ["Y", "6g", 0.1709, 0.815, 0.8626], ["B", "1a", 0, 0, 0], ["B", "2d", "1/3", "2/3", 0.8359], ["B", "6g", 0.1855, 0.8064, 0.3038], ["O", "3e", 0.8682, 0, 0], ["O", "6g", 0.0707, 0.3592, 0.1883], ["O", "6g", 0.0768, 0.6847, 0.1928], ["O", "6g", 0.1803, 0.5866, 0.8379], ["O", "6g", 0.1994, 0.3951, 0.515]], "relaxed_in": "r²SCAN", "starting_structure": "a calculated one from the Materials Project"}, "ground_state": {"method": "r²SCAN", "program": "dft", "energy_above_hull_meV_per_atom": 0, "magnetic_order": "none"}, "notes_on_the_results": {"notes": ["By Löwdin's projections, B1's p orbital along the axis of Vzz holds 0.55 electrons, and the two across it 0.64 each on average; B2's p orbital along the axis of Vzz holds 0.54 electrons, and the two across it 0.65 each on average; B3's p orbital along the axis of Vzz holds 0.54 electrons, and the two across it 0.65 each on average. These counts move charge from anions to cations, so they compare only between sites with like neighbours, and to about 0.03 electron. In our tests an imbalance of under 0.2 electron followed the gradient poorly.", "Where the asymmetry is near 1, Vzz's sign and axis say little."]}, "run_times": {"this_property": ["r²SCAN single point with electric field gradients (48 atoms, 72 k-points): 11 s on 16 vCPUs (AMD EPYC).", "r²SCAN single point (48 atoms, 72 k-points): 19 s on 16 vCPUs (AMD EPYC).", "Together these used 8.0 vCPU-minutes."]}}